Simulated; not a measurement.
{"formula": "AlVO4", "space_group": "C222_1", "property": "surface energy and band edges", "of": {"face": "(1 1 0)", "termination": "O, with AlVO2 at 1.25 Å beneath it as cut"}, "method": {"name": "r²SCAN on a slab, with HSE06 for the band edges that are marked so", "program": "dft", "known_error": "In our tests on ten faces, ionisation energies were on average 0.4 eV off in HSE06 and 0.8 in r²SCAN, and up to 1.1 and 1.7 too low (MgO), and seven faces' affinities 0.3 and 0.4 eV off on average, and up to 0.9 and 1.2; the surface energy is untested."}, "notes": ["The band edges are the crystal's own, and leave out the face's states in the gap.", "The cut breaks 4.5 Al–O (1.75 Å) bonds per nm², for the two new faces together.", "The slab is bare and stoichiometric. A learned potential (PET-OMat) chose its cut and starting positions, from which r²SCAN relaxed it, with its middle held. A reconstruction may have been missed.", "The remaining notes are on the crystal's structure and ground state.", "In our tests on thirteen oxides of pentavalent V, the gap in r²SCAN was from 13% narrower than the measured one to 30% wider, and more often wider."], "caution": "The crystal's structure or ground state is in some doubt; see the notes after the results.", "structure": {"cell": {"a": 7.933, "b": 7.932, "c": 7.922}, "sites": [["Al", "4a", 0.2389, 0, 0], ["V", "4b", 0, 0.2611, 0.25], ["O", "8c", 0.1115, 0.1377, 0.1153], ["O", "8c", 0.1344, 0.3848, 0.3618]], "relaxed_in": "r²SCAN", "starting_structure": "a calculated one from the Alexandria database", "slab": {"atoms": 36, "thickness_A": 16.8, "surface_cell": {"a": 5.61, "b": 7.92, "gamma": 90.0}}}, "values": {"surface_energy_J_per_m2": 0.82, "ionisation_energy_eV": 8.78, "electron_affinity_eV": 5.01, "ionisation_energy_hse06_eV": 9.55, "electron_affinity_hse06_eV": 4.6, "gap_at_face_eV": 3.28, "filled_surface_states_above_valence_top_eV": 0.48, "tensile_surface_stress_averaged_over_directions_N_per_m": -0.1, "outer_atoms_move_out_from_slab_middle_A": {"O": -0.08}}, "ground_state": {"method": "r²SCAN", "program": "dft", "energy_above_hull_meV_per_atom": 40, "magnetic_order": "none"}, "notes_on_the_results": {"notes": ["The remaining notes are on the crystal's structure and ground state.", "The crystal lies 40 meV per atom above another structure of this formula, one from the Materials Project in space group P-1."]}, "run_times": {"this_property": ["The learned potential PET-OMat, first guess at the structure, which DFT may not use (12 atoms): 9 s on 4 vCPUs (Intel Xeon).", "The learned potential PET-OMat, screening and relaxations of candidate slabs, 4 runs (at most 128 atoms): from 2.2 min (1 face) to 15 min (12 faces) on 16 vCPUs (AMD EPYC), summing to 24 min.", "r²SCAN relaxation in a fixed cell, 6 runs (cell with vacuum): from 33 s (24 atoms, 9 k-points, 9 steps) to 3.5 min (120 atoms, 6 k-points, 12 steps) on 16 vCPUs, summing to 9.8 min.", "r²SCAN single point, 6 runs: from 15 s (12 atoms, 63 k-points) to 59 s (24 atoms, 12 k-points, cell with vacuum) on 4 vCPUs (Intel Xeon), summing to 3.4 min.", "r²SCAN single point, 12 runs: from 10 s (72 atoms, 2 k-points, cell with vacuum) to 13 min (72 atoms, 49 k-points, cell with vacuum) on 16 vCPUs, summing to 24 min.", "r²SCAN single point with band energies, 3 runs (cell with vacuum): from 49 s (36 atoms, 12 k-points, bands at 22 k-points) to 4.6 min (120 atoms, 6 k-points, bands at 14 k-points) on 16 vCPUs (Intel Xeon), summing to 7.1 min.", "r²SCAN single point with band energies (12 atoms, 32 k-points, bands at 1 k-point): 9 s on 4 vCPUs (Intel Xeon).", "HSE06 single point with band energies (12 atoms, 32 k-points, bands at 1 k-point): 13 s on 16 vCPUs (AMD EPYC).", "HSE06 single point, 2 runs (cell with vacuum): 27 s (24 atoms, 6 k-points) and 3.6 min (72 atoms, 2 k-points) on 16 vCPUs (Intel Xeon).", "Together these used 19 vCPU-hours.", "These runs were for 5 cuts of its faces together."]}}